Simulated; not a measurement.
{"formula": "ZnBe2Se3", "space_group": "Cc", "property": "point defect", "of": {"defect": "Se vacancy", "site": ["Se", "4a", 0.1394, 0.0951, 0.3934]}, "method": {"name": "DD-RSH-CAM supercell at one k-point, with the atoms held where r²SCAN left them after a search in PBEsol, and corrected for its size", "program": "VASP 6.6.1, with our DFT code for the band gap and the permittivities, and pydefect 0.10.1 for the correction", "known_error": "Seven anion vacancies' levels were 0.2 eV from measured ones on average."}, "notes": ["Only the nearest neighbours are listed, so longer bonds may be left out.", "The remaining notes are on the crystal's structure and ground state.", "The gap in r²SCAN is typically 20 to 30% too narrow, by our tests."], "structure": {"cell": {"a": 6.517, "b": 11.322, "c": 6.505, "beta": 109.1}, "sites": [["Zn", "4a", 0, 0.0863, 0], ["Be", "4a", -0.0002, 0.4167, 0.0014], ["Be", "4a", 0.002, 0.2543, 0.502], ["Se", "4a", 0.1047, 0.4183, 0.3682], ["Se", "4a", 0.1349, 0.2621, 0.8701], ["Se", "4a", 0.1394, 0.0951, 0.3934]], "relaxed_in": "r²SCAN", "starting_structure": "a calculated one from the Alexandria database"}, "values": {"host_band_gap_eV": 3.98, "stable_charges": [2, 0, -2], "further_charges_may_be_stable": true, "transition_levels": [{"charges": "+2/0", "above_valence_band_eV": 1.69, "below_conduction_band_eV": 2.29}, {"charges": "0/-2", "above_valence_band_eV": 3.37, "below_conduction_band_eV": 0.61}]}, "ground_state": {"method": "r²SCAN", "program": "our DFT code", "energy_above_hull_meV_per_atom": 14, "magnetic_order": "none"}, "notes_on_the_results": {"notes": ["Charges from +2 to −4 were calculated, in a supercell of 48 atoms whose images lie 9.9 Å apart. There, at one mean-value k-point, away from Γ, VASP relaxed 22 defect structures with PBEsol, and then, with r²SCAN, the best at each charge that the defect held. A relaxation stops, often at its first step in the second functional, once it is predicted to gain under 4 meV more in the first or 8 meV in the second, and that gain is counted. One that runs out of steps may have up to 50 meV left. The size correction (after Kumagai and Oba) uses a static permittivity of 8.2 to 8.3 by axis. Of three sites it is on the one that is lowest at a charge of +2, by 0.06 and 0.10 eV in PBEsol. Its other charges were started only there, and on another site its levels may differ.", "VASP then ran DD-RSH-CAM on six of the defect's structures and on the perfect cell, with the atoms held. Those are the states that were stable in r²SCAN or might become so, and the hybrid hasn't tested any other charge. The valence-band top is the perfect cell's highest level, moved by r²SCAN's step from its k-point to the true top, and the gap of 4.0 eV is DD-RSH-CAM's by our DFT code. DD-RSH-CAM's share of exact exchange falls from 100% at short range to 17% at long range, which is the inverse of the crystal's electronic permittivity, and is half way between at 0.4 Å.", "As the Fermi level rises through the gap, the defect's charge goes from +2 to 0, then −2. (+2/0) lies 1.69 eV above the valence-band top and 2.29 eV below the conduction-band bottom. It takes more than one electron at once (negative U), and there the charge +1 lies 0.26 eV higher. (0/−2) lies 3.37 eV above the valence-band top and 0.61 eV below the conduction-band bottom. It takes more than one electron at once, but there the charge −1 lies 0.02 eV higher, so near that a negative U isn't shown.", "Counting from the valence-band top, the study from r²SCAN's energies, in HSE06's gap of 3.5 eV, has (+2/0) at 1.23 eV; (0/−2) at 2.86 eV. That puts (+2/0) 2.30 eV and (0/−2) 0.67 eV below HSE06's conduction-band bottom.", "At a charge of +2, its 2 nearest Be (at first 2.23 Å away) move about 0.55 Å outwards, and its 2 nearest Zn (at first 2.43 Å away) move about 0.5 Å outwards. At a charge of 0, its 2 nearest Be (at first 2.23 Å away) move by 0.1 to 0.4 Å outwards, and its 2 nearest Zn (at first 2.43 Å away) move about 0.65 Å inwards. At a charge of −2, one Zn atom nearby moves 1.6 Å towards the site, and then has 1 Be at 2.25 Å and 1 Zn at 2.62 Å, while one other Zn atom moves 1.0 Å towards the site."]}, "run_times": {"this_property": ["Our DFT code, r²SCAN DFPT permittivity and Born charges with their ground state (12 atoms, 36 k-points, further k-points of its own for the field's response): 7.1 min on 4 vCPUs (AMD EPYC 7R43).", "Our DFT code, RPA@r²SCAN dielectric matrix at one q-point with its ground state (12 atoms, 3 k-points, 946 empty bands, 150 eV screening cutoff): 17 s on 16 vCPUs (AMD EPYC).", "Our DFT code, DD-RSH-CAM single point (12 atoms, 3×3×3 k-mesh): 67 s on 16 vCPUs (Intel Xeon).", "Our DFT code, DD-RSH-CAM's screened stand-in single point with band energies (12 atoms, 3×3×3 k-mesh, bands at 3 k-points): 43 s on 16 vCPUs (AMD EPYC).", "Our DFT code, r²SCAN single point (12 atoms, 36 k-points): 9 s on 4 vCPUs (Intel Xeon 6975P-C).", "Our DFT code, HSE06 single point with band energies (12 atoms, 3×3×3 k-mesh, bands at 3 k-points): 64 s on 16 vCPUs (Intel Xeon Platinum 8488C).", "Our DFT code, r²SCAN single point with band energies (12 atoms, 100 k-points, bands at 4 k-points): 15 s on 4 vCPUs (AMD EPYC 9R14).", "Our DFT code, r²SCAN DFPT Γ-point phonons, permittivity and Born charges with their ground state (12 atoms, 36 k-points, further k-points of its own for the field's response): 31 s on 16 vCPUs (AMD EPYC).", "pydefect, finite-size charge corrections, 29 runs: 1 to 3 s each on 4 vCPUs, summing to 56 s.", "Its runs, timed or not, include those on the perfect crystal, and the semilocal search for the defect's structures."]}}